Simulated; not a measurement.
{"formula": "PdAu5Sn8", "space_group": "I-4", "property": "Mössbauer parameters", "of": {"nucleus": "197Au"}, "method": {"name": "r²SCAN", "program": "dft", "known_error": "Those of linear gold(I) were 11 to 38% too small, and those of square-planar gold(III) up to 1.9 mm/s off, most of all where the measured one is near zero."}, "notes": ["Spin–orbit coupling is left out, which can move the gradients at and beside Au and Sn. In our tests it moved some heavy elements' by next to nothing, and Bi's in Bi₂Se₃ by over half.", "The line was fitted to shifts from −1.47 to +2.45 mm/s, so one outside that range may be further off."], "structure": {"cell": {"a": 8.74, "c": 8.43}, "sites": [["Pd", "2a", 0, 0, 0], ["Au", "2c", 0, 0.5, 0.25], ["Au", "8g", 0.1342, 0.2657, 0.5927], ["Sn", "8g", 0.0328, 0.184, 0.284], ["Sn", "8g", 0.087, 0.3141, 0.9216]], "relaxed_in": "r²SCAN", "starting_structure": "a calculated one from the Alexandria database"}, "values": {"sites": {"Au1": {"isomer_shift_mm_per_s": null, "quadrupole_splitting_mm_per_s": 1.53, "Vzz_1e21_V_per_m2": 14.4, "asymmetry": 0, "Vzz_axis": "along c"}, "Au2": {"isomer_shift_mm_per_s": null, "quadrupole_splitting_mm_per_s": 1.32, "Vzz_1e21_V_per_m2": 11.4, "asymmetry": 0.75, "Vzz_axis": "at right angles to c"}}}, "ground_state": {"method": "r²SCAN", "program": "dft", "energy_above_hull_meV_per_atom": 142, "magnetic_order": "none"}, "notes_on_the_results": {"notes": ["The parameters are for atoms at rest. Velocities are for the γ ray of 77.3 keV. The splitting has the sign of eQVzz, for the ground level's tabulated quadrupole moment Q of +547 mb (Stone, IAEA, INDC(NDS)-0833, 2021). A site's number counts its element's sites in the structure's order.", "At Au1 the isomer shift comes out as +4.70 mm/s.", "At Au2 the isomer shift comes out as +4.50 mm/s.", "By Löwdin's projections in the DFT code, Au1's d orbitals hold 9.64 electrons, and dxy + dx²−y² − (dxz + dyz)/2 − dz² is −0.10, with z along the axis of Vzz; Au2's d orbitals hold 9.64 electrons, and dxy + dx²−y² − (dxz + dyz)/2 − dz² is −0.05, with z along the axis of Vzz. These counts move charge from anions to cations, so they compare only between sites with like neighbours, and to about 0.03 electron. A positive imbalance makes Vzz more positive, but uneven p orbitals, which aren't counted, often outweigh it.", "The isomer shift is against a source in Pt, from the density at the nucleus by a straight line that is fitted to the measured shifts of 12 sites. It misses those by nearly a fifth of their range, so the shift isn't given as a value."]}, "run_times": {"this_property": ["r²SCAN single point with electric field gradients (14 atoms, 576 k-points): 6.5 min on 4 vCPUs (Intel Xeon).", "r²SCAN single point with electric field gradients on a coarser k-mesh as a check (14 atoms, 256 k-points): 2.4 min on 4 vCPUs (Intel Xeon).", "r²SCAN single point (14 atoms, 256 k-points): 12 s on 16 vCPUs (AMD EPYC).", "Together these used 39 vCPU-minutes."]}}